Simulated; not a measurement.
{"formula": "Co3(PO4)2·8H2O", "space_group": "C2/m", "property": "a calculation that gave no result", "of": {"calculation": "the peeling of one layer"}, "method": {"name": "the peeling of one layer, for the crystal as relaxed in r²SCAN+U+rVV10 (U = 2.3 eV on Co)", "program": "The DFT code for the ground state"}, "notes": ["Those differ slightly, which adds to the error of any difference between the runs, and can by itself fail a check.", "The remaining notes are on the crystal's structure and ground state.", "In our tests on oxides, the gap in r²SCAN with a U missed measured ones by 0.5 eV on average, and was about as often too wide as too narrow.", "r²SCAN+U+rVV10 can choose the wrong magnetic order, or give one to a crystal that really has none."], "caution": "The crystal's structure or ground state is in some doubt; see the notes after the results.", "structure": {"cell": {"a": 9.972, "b": 12.962, "c": 4.669, "beta": 104.98}, "sites": [["Co", "2a", 0, 0, 0], ["Co", "4g", 0, 0.3875, 0], ["H", "8j", 0.0343, 0.2145, 0.2795], ["H", "8j", 0.1278, 0.0825, 0.6379], ["H", "8j", 0.1269, 0.2992, 0.4846], ["H", "8j", 0.1905, 0.1299, 0.9549], ["P", "4i", 0.3138, 0, 0.3839], ["O", "4i", 0.156, 0, 0.3765], ["O", "4i", 0.3927, 0, 0.7141], ["O", "8j", 0.1017, 0.1169, 0.8054], ["O", "8j", 0.1009, 0.2702, 0.2833], ["O", "8j", 0.156, 0.4002, 0.7681]], "relaxed_in": "r²SCAN+U+rVV10 (U = 2.3 eV on Co)", "starting_structure": "a calculated one from the Materials Project"}, "ground_state": {"method": "r²SCAN+U+rVV10", "program": "dft", "energy_above_hull_meV_per_atom": 0, "magnetic_order": "ferrimagnetic", "kind_of_order_is_decided_in_this_method": false}, "notes_on_the_results": {"notes": ["One of the crystal's layers was to be taken out into vacuum, but its electrons with a U went into other orbitals than they fill in the crystal.", "The remaining notes are on the crystal's structure and ground state.", "The magnetic order is undecided, since the lowest states are too close to rank with confidence.", "The gap depends on the order: in r²SCAN+U+rVV10 and on the same k-points, another state, with opposed spins and no net moment, has a gap that is 0.11 eV wider."]}, "run_times": {"this_calculation": ["r²SCAN+U+rVV10 single point, 2 runs (37 atoms, spin-polarised): 18 s (75 k-points) and 50 s (15 k-points, cell with vacuum) on 16 vCPUs (AMD EPYC).", "r²SCAN+U+rVV10 relaxation in a fixed cell (37 atoms, 15 k-points, spin-polarised, cell with vacuum, 16 steps): 2.3 min on 16 vCPUs (AMD EPYC).", "r²SCAN+U+rVV10 relaxation in a fixed cell (37 atoms, 15 k-points, spin-polarised, cell with vacuum, 29 steps): 35 min on 32 vCPUs (AMD EPYC).", "Together these used 20 vCPU-hours."]}}